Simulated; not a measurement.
{"series": "Guests in place of Ti at 1.0 and 4.5 Å in C49-TiSi₂(021)", "what_changes": "the guest", "about": "These values are gathered from the members' own records, and the series may have further members that aren't given here. A pair of members is compared in the methods that have both. The methods disagree on it if two put it in opposite orders, each by more than any stated margin, and it's otherwise too close to tell if one is within that margin. Signs are counted likewise. A percentage is null where the mean size is within the margin. Agreement between methods doesn't show that they're right.", "quantities": [{"quantity": "the formation energy at the inner site, in eV", "methods_and_checks": ["Plane-wave PAW DFT in VASP 6.6.1, with its usual datasets at 450 eV. rev-vdW-DF2 made the structures, from the proposals of the learned potential PET-MAD. RPBE, BEEF-vdW and r²SCAN+rVV10 are single points on those, with all lengths scaled to each one's own lattice. The face is an ideal one, in a small cell with no other defect, and energies are electronic unless they say otherwise. The outer site is that element's outermost, and the inner one the deepest that was calculated on the same sublattice, each with its depth under the face's outermost atoms. B, C, N, O, P, S, the halogens, Ga, As, In and Sb are counted from their hydrides less H2, H from H2, Mn from its free atom, and the rest from their solids. Our check against measurements, mostly quoted ones, had only lone atoms in pure metals, with no halogen and only two on a lattice site. It added the interstitials' zero-point energies. For the deepest H's energy against the enthalpy of solution in the bulk, in 14 cases (H), rev-vdW-DF2 was off by a mean 0.11 eV (24% of their mean size), and by 21% in the changes between them, which met our mark. The first figure is 42% in RPBE, 52% in BEEF-vdW and 23% in r²SCAN+rVV10. For the face's state against the deepest, beside the enthalpy of segregation, in 15 cases (C, S, Si and H), rev-vdW-DF2 was off by a mean 0.29 eV (23% of their mean size), and by 56% in the changes between them, which missed our mark. The first figure is 25% in RPBE, 25% in BEEF-vdW and 30% in r²SCAN+rVV10. Those on a lattice site were off by 0.70 eV (50%) and 0.75 eV (79%), against measurements that we had marked beforehand as weak."], "members": [{"member": "H", "note": "At 1.0 Å the guest lies 2.3 Å off the site, at the side of the vacancy, whose own cost these energies include. At 4.5 Å the guest lies 1.9 Å off the site, at the side of the vacancy, whose own cost these energies include. The state at 1.0 Å isn't the lowest that was found. A structure with the guest over 2.4 Å from the site lies 0.68 eV lower, in rev-vdW-DF2 on the structures' mesh, and such structures weren't sought for themselves. The state at 1.3 Å isn't the lowest that was found. A structure with the guest over 2.4 Å from the site lies 0.22 eV lower, in rev-vdW-DF2 on the structures' mesh, and such structures weren't sought for themselves.", "rev-vdW-DF2": 3.69, "RPBE": 3.71, "BEEF-vdW": 3.92, "r²SCAN+rVV10": 3.95}, {"member": "B", "note": "At 1.0 Å the guest lies 1.0 Å off the site, beside or over the vacancy, rather than in it. At 4.5 Å the guest lies 1.9 Å off the site, beside or over the vacancy, rather than in it. The state at 1.0 Å has one of the film's atoms 1.2 Å off its site, so its energy includes that rearrangement. The state at 1.0 Å isn't the lowest that was found. A structure with one of the film's atoms moved by over 1.5 Å lies 0.30 eV lower, in rev-vdW-DF2 on the structures' mesh, and such structures weren't sought for themselves. The state at 1.3 Å has one of the film's atoms 1.4 Å off its site, so its energy includes that rearrangement. The state at 1.3 Å isn't the lowest that was found. A structure with one of the film's atoms moved by over 1.5 Å lies 0.15 eV lower, in rev-vdW-DF2 on the structures' mesh, and such structures weren't sought for themselves. The state at 4.2 Å isn't the lowest that was found. A structure with one of the film's atoms moved by over 1.5 Å lies 0.19 eV lower, in rev-vdW-DF2 on the structures' mesh, and such structures weren't sought for themselves. The state at 4.5 Å has one of the film's atoms 1.3 Å off its site, so its energy includes that rearrangement.", "rev-vdW-DF2": 3.03, "RPBE": 3.18, "BEEF-vdW": 3.3, "r²SCAN+rVV10": 3.36}, {"member": "C", "note": "At 1.0 Å the guest lies 2.2 Å off the site, beside or over the vacancy, rather than in it. At 4.5 Å the guest lies 1.9 Å off the site, beside or over the vacancy, rather than in it. The state at 1.0 Å isn't the lowest that was found. A structure with one of the film's atoms moved by over 1.5 Å lies 0.27 eV lower, in rev-vdW-DF2 on the structures' mesh, and such structures weren't sought for themselves.", "rev-vdW-DF2": 5.51, "RPBE": 5.79, "BEEF-vdW": 5.69, "r²SCAN+rVV10": 5.92}, {"member": "N", "note": "At 1.0 Å the guest lies 2.3 Å off the site, beside or over the vacancy, rather than in it. At 4.5 Å the guest lies 1.8 Å off the site, beside or over the vacancy, rather than in it. The state at 1.0 Å isn't the lowest that was found. A structure with one of the film's atoms moved by over 1.5 Å lies 0.06 eV lower, in rev-vdW-DF2 on the structures' mesh, and such structures weren't sought for themselves. The state at 1.3 Å has one of the film's atoms 1.3 Å off its site, so its energy includes that rearrangement.", "rev-vdW-DF2": 3.7, "RPBE": 4.08, "BEEF-vdW": 3.97, "r²SCAN+rVV10": 4.0}, {"member": "O", "note": "At 1.0 Å the guest lies 2.4 Å off the site, beside or over the vacancy, rather than in it. At 4.5 Å the guest lies 1.3 Å off the site, beside or over the vacancy, rather than in it.", "rev-vdW-DF2": 3.3, "RPBE": 3.71, "BEEF-vdW": 3.62, "r²SCAN+rVV10": 3.6}, {"member": "F", "note": "At 1.0 Å the guest lies 1.5 Å off the site, beside or over the vacancy, rather than in it. At 4.5 Å the guest lies 1.1 Å off the site, beside or over the vacancy, rather than in it. The state at 1.0 Å isn't the lowest that was found. A structure with the guest over 2.4 Å from the site lies 1.44 eV lower, in rev-vdW-DF2 on the structures' mesh, and such structures weren't sought for themselves. The state at 1.3 Å has one of the film's atoms 1.4 Å off its site, so its energy includes that rearrangement. The state at 1.3 Å isn't the lowest that was found. A structure with the guest over 2.4 Å from the site lies 0.80 eV lower, in rev-vdW-DF2 on the structures' mesh, and such structures weren't sought for themselves.", "rev-vdW-DF2": 4.0, "RPBE": 4.33, "BEEF-vdW": 4.28, "r²SCAN+rVV10": 4.32}, {"member": "Mg", "note": "At 1.0 Å the guest lies 1.1 Å off the site, beside or over the vacancy, rather than in it.", "rev-vdW-DF2": 2.84, "RPBE": 2.81, "BEEF-vdW": 2.92, "r²SCAN+rVV10": 3.03}, {"member": "Al", "note": "At 1.0 Å the guest lies 0.8 Å off the site, beside or over the vacancy, rather than in it. The state at 4.5 Å isn't the lowest that was found. A structure with one of the film's atoms moved by over 1.5 Å lies 0.34 eV lower, in rev-vdW-DF2 on the structures' mesh, and such structures weren't sought for themselves.", "rev-vdW-DF2": 3.41, "RPBE": 3.3, "BEEF-vdW": 3.4, "r²SCAN+rVV10": 3.66}, {"member": "P", "note": "At 1.0 Å the guest lies 1.8 Å off the site, beside or over the vacancy, rather than in it. At 4.5 Å the guest lies 0.9 Å off the site, beside or over the vacancy, rather than in it. The state at 1.0 Å isn't the lowest that was found. A structure with the guest over 2.4 Å from the site lies 0.47 eV lower, in rev-vdW-DF2 on the structures' mesh, and such structures weren't sought for themselves. The state at 1.3 Å isn't the lowest that was found. A structure with the guest over 2.4 Å from the site lies 0.42 eV lower, in rev-vdW-DF2 on the structures' mesh, and such structures weren't sought for themselves. The state at 4.5 Å isn't the lowest that was found. A structure with one of the film's atoms moved by over 1.5 Å lies 1.20 eV lower, in rev-vdW-DF2 on the structures' mesh, and such structures weren't sought for themselves.", "rev-vdW-DF2": 4.13, "RPBE": 4.51, "BEEF-vdW": 4.36, "r²SCAN+rVV10": 4.85}, {"member": "S", "note": "At 1.0 Å the guest lies 2.0 Å off the site, beside or over the vacancy, rather than in it. At 4.5 Å the guest lies 1.2 Å off the site, beside or over the vacancy, rather than in it. The state at 1.0 Å isn't the lowest that was found. A structure with the guest over 2.4 Å from the site lies 0.41 eV lower, in rev-vdW-DF2 on the structures' mesh, and such structures weren't sought for themselves. The state at 1.3 Å isn't the lowest that was found. A structure with the guest over 2.4 Å from the site lies 0.73 eV lower, in rev-vdW-DF2 on the structures' mesh, and such structures weren't sought for themselves. The state at 4.5 Å isn't the lowest that was found. A structure with one of the film's atoms moved by over 1.5 Å lies 0.08 eV lower, in rev-vdW-DF2 on the structures' mesh, and such structures weren't sought for themselves.", "rev-vdW-DF2": 3.7, "RPBE": 4.23, "BEEF-vdW": 4.11, "r²SCAN+rVV10": 4.21}, {"member": "Cl", "note": "At 4.5 Å the guest lies 1.2 Å off the site, beside or over the vacancy, rather than in it. The state at 4.5 Å has one of the film's atoms 1.3 Å off its site, so its energy includes that rearrangement.", "rev-vdW-DF2": 5.25, "RPBE": 5.84, "BEEF-vdW": 5.76, "r²SCAN+rVV10": 5.81}, {"member": "Ni", "note": "At 4.5 Å the guest lies 0.8 Å off the site, beside or over the vacancy, rather than in it.", "rev-vdW-DF2": 2.47, "RPBE": 2.34, "BEEF-vdW": 2.5, "r²SCAN+rVV10": 2.71}, {"member": "As", "note": "At 1.0 Å the guest lies 2.0 Å off the site, beside or over the vacancy, rather than in it. At 4.5 Å the guest lies 0.8 Å off the site, beside or over the vacancy, rather than in it. The state at 1.3 Å isn't the lowest that was found. A structure with the guest over 2.4 Å from the site lies 0.34 eV lower, in rev-vdW-DF2 on the structures' mesh, and such structures weren't sought for themselves. The state at 4.5 Å isn't the lowest that was found. A structure with one of the film's atoms moved by over 1.5 Å lies 0.76 eV lower, in rev-vdW-DF2 on the structures' mesh, and such structures weren't sought for themselves.", "rev-vdW-DF2": 3.55, "RPBE": 3.95, "BEEF-vdW": 3.85, "r²SCAN+rVV10": 4.16}, {"member": "Br", "note": "At 4.5 Å the guest lies 1.4 Å off the site, beside or over the vacancy, rather than in it. The state at 4.5 Å isn't the lowest that was found. A structure with one of the film's atoms moved by over 1.5 Å lies 2.97 eV lower, in rev-vdW-DF2 on the structures' mesh, and such structures weren't sought for themselves.", "rev-vdW-DF2": 6.38, "RPBE": 6.99, "BEEF-vdW": 6.97, "r²SCAN+rVV10": 7.11}, {"member": "Nb"}, {"member": "Mo", "rev-vdW-DF2": 1.04, "RPBE": 0.94, "BEEF-vdW": 0.94, "r²SCAN+rVV10": 1.07}, {"member": "Ru", "rev-vdW-DF2": 1.79, "RPBE": 1.62, "BEEF-vdW": 1.65, "r²SCAN+rVV10": 1.87}, {"member": "Rh", "rev-vdW-DF2": 1.74, "RPBE": 1.58, "BEEF-vdW": 1.68, "r²SCAN+rVV10": 1.87}, {"member": "Pd", "rev-vdW-DF2": 2.42, "RPBE": 2.31, "BEEF-vdW": 2.54, "r²SCAN+rVV10": 2.67}, {"member": "Ag", "note": "At 1.0 Å the guest lies 1.7 Å off the site, beside or over the vacancy, rather than in it.", "rev-vdW-DF2": 4.12, "RPBE": 4.07, "BEEF-vdW": 4.38, "r²SCAN+rVV10": 4.48}, {"member": "Sb", "note": "At 1.0 Å the guest lies 2.1 Å off the site, beside or over the vacancy, rather than in it. The state at 1.0 Å isn't the lowest that was found. A structure with the guest over 2.4 Å from the site lies 0.29 eV lower, in rev-vdW-DF2 on the structures' mesh, and such structures weren't sought for themselves. The state at 4.5 Å isn't the lowest that was found. A structure with one of the film's atoms moved by over 1.5 Å lies 1.17 eV lower, in rev-vdW-DF2 on the structures' mesh, and such structures weren't sought for themselves.", "rev-vdW-DF2": 4.07, "RPBE": 4.43, "BEEF-vdW": 4.38, "r²SCAN+rVV10": 4.68}, {"member": "I", "note": "At 4.5 Å the guest lies 1.1 Å off the site, beside or over the vacancy, rather than in it. The state at 4.5 Å has one of the film's atoms 1.4 Å off its site, so its energy includes that rearrangement. The state at 4.5 Å isn't the lowest that was found. A structure with one of the film's atoms moved by over 1.5 Å lies 2.76 eV lower, in rev-vdW-DF2 on the structures' mesh, and such structures weren't sought for themselves.", "rev-vdW-DF2": 6.21, "RPBE": 6.8, "BEEF-vdW": 6.76, "r²SCAN+rVV10": 6.93}, {"member": "Ta"}, {"member": "W", "rev-vdW-DF2": 1.55, "RPBE": 1.46, "BEEF-vdW": 1.47, "r²SCAN+rVV10": 1.62}, {"member": "Ir", "rev-vdW-DF2": 2.21, "RPBE": 2.03, "BEEF-vdW": 2.13, "r²SCAN+rVV10": 2.33}, {"member": "Pt", "note": "At 4.5 Å the guest lies 0.9 Å off the site, beside or over the vacancy, rather than in it.", "rev-vdW-DF2": 2.41, "RPBE": 2.23, "BEEF-vdW": 2.51, "r²SCAN+rVV10": 2.58}]}, {"quantity": "the energy at the outer site over that at the inner, in eV", "methods_and_checks": ["Plane-wave PAW DFT in VASP 6.6.1, with its usual datasets at 450 eV. rev-vdW-DF2 made the structures, from the proposals of the learned potential PET-MAD. RPBE, BEEF-vdW and r²SCAN+rVV10 are single points on those, with all lengths scaled to each one's own lattice. The face is an ideal one, in a small cell with no other defect, and energies are electronic unless they say otherwise. The outer site is that element's outermost, and the inner one the deepest that was calculated on the same sublattice, each with its depth under the face's outermost atoms. B, C, N, O, P, S, the halogens, Ga, As, In and Sb are counted from their hydrides less H2, H from H2, Mn from its free atom, and the rest from their solids. Our check against measurements, mostly quoted ones, had only lone atoms in pure metals, with no halogen and only two on a lattice site. It added the interstitials' zero-point energies. For the deepest H's energy against the enthalpy of solution in the bulk, in 14 cases (H), rev-vdW-DF2 was off by a mean 0.11 eV (24% of their mean size), and by 21% in the changes between them, which met our mark. The first figure is 42% in RPBE, 52% in BEEF-vdW and 23% in r²SCAN+rVV10. For the face's state against the deepest, beside the enthalpy of segregation, in 15 cases (C, S, Si and H), rev-vdW-DF2 was off by a mean 0.29 eV (23% of their mean size), and by 56% in the changes between them, which missed our mark. The first figure is 25% in RPBE, 25% in BEEF-vdW and 30% in r²SCAN+rVV10. Those on a lattice site were off by 0.70 eV (50%) and 0.75 eV (79%), against measurements that we had marked beforehand as weak."], "members": [{"member": "H", "note": "At 1.0 Å the guest lies 2.3 Å off the site, at the side of the vacancy, whose own cost these energies include. At 4.5 Å the guest lies 1.9 Å off the site, at the side of the vacancy, whose own cost these energies include. The state at 1.0 Å isn't the lowest that was found. A structure with the guest over 2.4 Å from the site lies 0.68 eV lower, in rev-vdW-DF2 on the structures' mesh, and such structures weren't sought for themselves. The state at 1.3 Å isn't the lowest that was found. A structure with the guest over 2.4 Å from the site lies 0.22 eV lower, in rev-vdW-DF2 on the structures' mesh, and such structures weren't sought for themselves.", "rev-vdW-DF2": -0.75, "RPBE": -0.7, "BEEF-vdW": -0.83, "r²SCAN+rVV10": -0.72}, {"member": "B", "note": "At 1.0 Å the guest lies 1.0 Å off the site, beside or over the vacancy, rather than in it. At 4.5 Å the guest lies 1.9 Å off the site, beside or over the vacancy, rather than in it. The state at 1.0 Å has one of the film's atoms 1.2 Å off its site, so its energy includes that rearrangement. The state at 1.0 Å isn't the lowest that was found. A structure with one of the film's atoms moved by over 1.5 Å lies 0.30 eV lower, in rev-vdW-DF2 on the structures' mesh, and such structures weren't sought for themselves. The state at 1.3 Å has one of the film's atoms 1.4 Å off its site, so its energy includes that rearrangement. The state at 1.3 Å isn't the lowest that was found. A structure with one of the film's atoms moved by over 1.5 Å lies 0.15 eV lower, in rev-vdW-DF2 on the structures' mesh, and such structures weren't sought for themselves. The state at 4.2 Å isn't the lowest that was found. A structure with one of the film's atoms moved by over 1.5 Å lies 0.19 eV lower, in rev-vdW-DF2 on the structures' mesh, and such structures weren't sought for themselves. The state at 4.5 Å has one of the film's atoms 1.3 Å off its site, so its energy includes that rearrangement.", "rev-vdW-DF2": -0.93, "RPBE": -0.96, "BEEF-vdW": -1.08, "r²SCAN+rVV10": -1.02}, {"member": "C", "note": "At 1.0 Å the guest lies 2.2 Å off the site, beside or over the vacancy, rather than in it. At 4.5 Å the guest lies 1.9 Å off the site, beside or over the vacancy, rather than in it. The state at 1.0 Å isn't the lowest that was found. A structure with one of the film's atoms moved by over 1.5 Å lies 0.27 eV lower, in rev-vdW-DF2 on the structures' mesh, and such structures weren't sought for themselves.", "rev-vdW-DF2": -0.9, "RPBE": -0.9, "BEEF-vdW": -1.0, "r²SCAN+rVV10": -0.87}, {"member": "N", "note": "At 1.0 Å the guest lies 2.3 Å off the site, beside or over the vacancy, rather than in it. At 4.5 Å the guest lies 1.8 Å off the site, beside or over the vacancy, rather than in it. The state at 1.0 Å isn't the lowest that was found. A structure with one of the film's atoms moved by over 1.5 Å lies 0.06 eV lower, in rev-vdW-DF2 on the structures' mesh, and such structures weren't sought for themselves. The state at 1.3 Å has one of the film's atoms 1.3 Å off its site, so its energy includes that rearrangement.", "rev-vdW-DF2": -1.36, "RPBE": -1.35, "BEEF-vdW": -1.5, "r²SCAN+rVV10": -1.31}, {"member": "O", "note": "At 1.0 Å the guest lies 2.4 Å off the site, beside or over the vacancy, rather than in it. At 4.5 Å the guest lies 1.3 Å off the site, beside or over the vacancy, rather than in it.", "rev-vdW-DF2": -1.56, "RPBE": -1.57, "BEEF-vdW": -1.73, "r²SCAN+rVV10": -1.55}, {"member": "F", "note": "At 1.0 Å the guest lies 1.5 Å off the site, beside or over the vacancy, rather than in it. At 4.5 Å the guest lies 1.1 Å off the site, beside or over the vacancy, rather than in it. The state at 1.0 Å isn't the lowest that was found. A structure with the guest over 2.4 Å from the site lies 1.44 eV lower, in rev-vdW-DF2 on the structures' mesh, and such structures weren't sought for themselves. The state at 1.3 Å has one of the film's atoms 1.4 Å off its site, so its energy includes that rearrangement. The state at 1.3 Å isn't the lowest that was found. A structure with the guest over 2.4 Å from the site lies 0.80 eV lower, in rev-vdW-DF2 on the structures' mesh, and such structures weren't sought for themselves.", "rev-vdW-DF2": -1.36, "RPBE": -1.37, "BEEF-vdW": -1.51, "r²SCAN+rVV10": -1.37}, {"member": "Mg", "note": "At 1.0 Å the guest lies 1.1 Å off the site, beside or over the vacancy, rather than in it.", "rev-vdW-DF2": -1.3, "RPBE": -1.19, "BEEF-vdW": -1.25, "r²SCAN+rVV10": -1.27}, {"member": "Al", "note": "At 1.0 Å the guest lies 0.8 Å off the site, beside or over the vacancy, rather than in it. The state at 4.5 Å isn't the lowest that was found. A structure with one of the film's atoms moved by over 1.5 Å lies 0.34 eV lower, in rev-vdW-DF2 on the structures' mesh, and such structures weren't sought for themselves.", "rev-vdW-DF2": -1.36, "RPBE": -1.24, "BEEF-vdW": -1.26, "r²SCAN+rVV10": -1.29}, {"member": "P", "note": "At 1.0 Å the guest lies 1.8 Å off the site, beside or over the vacancy, rather than in it. At 4.5 Å the guest lies 0.9 Å off the site, beside or over the vacancy, rather than in it. The state at 1.0 Å isn't the lowest that was found. A structure with the guest over 2.4 Å from the site lies 0.47 eV lower, in rev-vdW-DF2 on the structures' mesh, and such structures weren't sought for themselves. The state at 1.3 Å isn't the lowest that was found. A structure with the guest over 2.4 Å from the site lies 0.42 eV lower, in rev-vdW-DF2 on the structures' mesh, and such structures weren't sought for themselves. The state at 4.5 Å isn't the lowest that was found. A structure with one of the film's atoms moved by over 1.5 Å lies 1.20 eV lower, in rev-vdW-DF2 on the structures' mesh, and such structures weren't sought for themselves.", "rev-vdW-DF2": -1.75, "RPBE": -1.83, "BEEF-vdW": -1.88, "r²SCAN+rVV10": -2.13}, {"member": "S", "note": "At 1.0 Å the guest lies 2.0 Å off the site, beside or over the vacancy, rather than in it. At 4.5 Å the guest lies 1.2 Å off the site, beside or over the vacancy, rather than in it. The state at 1.0 Å isn't the lowest that was found. A structure with the guest over 2.4 Å from the site lies 0.41 eV lower, in rev-vdW-DF2 on the structures' mesh, and such structures weren't sought for themselves. The state at 1.3 Å isn't the lowest that was found. A structure with the guest over 2.4 Å from the site lies 0.73 eV lower, in rev-vdW-DF2 on the structures' mesh, and such structures weren't sought for themselves. The state at 4.5 Å isn't the lowest that was found. A structure with one of the film's atoms moved by over 1.5 Å lies 0.08 eV lower, in rev-vdW-DF2 on the structures' mesh, and such structures weren't sought for themselves.", "rev-vdW-DF2": -1.87, "RPBE": -2.04, "BEEF-vdW": -2.15, "r²SCAN+rVV10": -2.07}, {"member": "Ni", "note": "At 4.5 Å the guest lies 0.8 Å off the site, beside or over the vacancy, rather than in it.", "rev-vdW-DF2": -1.2, "RPBE": -1.19, "BEEF-vdW": -1.31, "r²SCAN+rVV10": -1.32}, {"member": "As", "note": "At 1.0 Å the guest lies 2.0 Å off the site, beside or over the vacancy, rather than in it. At 4.5 Å the guest lies 0.8 Å off the site, beside or over the vacancy, rather than in it. The state at 1.3 Å isn't the lowest that was found. A structure with the guest over 2.4 Å from the site lies 0.34 eV lower, in rev-vdW-DF2 on the structures' mesh, and such structures weren't sought for themselves. The state at 4.5 Å isn't the lowest that was found. A structure with one of the film's atoms moved by over 1.5 Å lies 0.76 eV lower, in rev-vdW-DF2 on the structures' mesh, and such structures weren't sought for themselves.", "rev-vdW-DF2": -1.86, "RPBE": -1.93, "BEEF-vdW": -2.08, "r²SCAN+rVV10": -2.11}, {"member": "Nb", "rev-vdW-DF2": -0.04, "RPBE": -0.05, "BEEF-vdW": -0.04, "r²SCAN+rVV10": -0.05}, {"member": "Mo", "rev-vdW-DF2": -0.33, "RPBE": -0.35, "BEEF-vdW": -0.34, "r²SCAN+rVV10": -0.37}, {"member": "Ru", "rev-vdW-DF2": -1.28, "RPBE": -1.28, "BEEF-vdW": -1.29, "r²SCAN+rVV10": -1.42}, {"member": "Rh", "rev-vdW-DF2": -1.36, "RPBE": -1.34, "BEEF-vdW": -1.38, "r²SCAN+rVV10": -1.49}, {"member": "Pd", "rev-vdW-DF2": -1.33, "RPBE": -1.3, "BEEF-vdW": -1.39, "r²SCAN+rVV10": -1.41}, {"member": "Ag", "note": "At 1.0 Å the guest lies 1.7 Å off the site, beside or over the vacancy, rather than in it.", "rev-vdW-DF2": -1.68, "RPBE": -1.77, "BEEF-vdW": -1.92, "r²SCAN+rVV10": -1.7}, {"member": "Sb", "note": "At 1.0 Å the guest lies 2.1 Å off the site, beside or over the vacancy, rather than in it. The state at 1.0 Å isn't the lowest that was found. A structure with the guest over 2.4 Å from the site lies 0.29 eV lower, in rev-vdW-DF2 on the structures' mesh, and such structures weren't sought for themselves. The state at 4.5 Å isn't the lowest that was found. A structure with one of the film's atoms moved by over 1.5 Å lies 1.17 eV lower, in rev-vdW-DF2 on the structures' mesh, and such structures weren't sought for themselves.", "rev-vdW-DF2": -3.22, "RPBE": -3.2, "BEEF-vdW": -3.41, "r²SCAN+rVV10": -3.55}, {"member": "Ta", "rev-vdW-DF2": -0.07, "RPBE": -0.09, "BEEF-vdW": -0.07, "r²SCAN+rVV10": -0.09}, {"member": "W", "rev-vdW-DF2": -0.37, "RPBE": -0.4, "BEEF-vdW": -0.38, "r²SCAN+rVV10": -0.42}, {"member": "Ir", "rev-vdW-DF2": -1.66, "RPBE": -1.69, "BEEF-vdW": -1.7, "r²SCAN+rVV10": -1.87}, {"member": "Pt", "note": "At 4.5 Å the guest lies 0.9 Å off the site, beside or over the vacancy, rather than in it.", "rev-vdW-DF2": -1.6, "RPBE": -1.59, "BEEF-vdW": -1.71, "r²SCAN+rVV10": -1.74}], "agreement": {"margin": 0.05, "all methods": {"on_each_member's_sign": {"agree": 22, "disagree": 0, "too_close_to_tell": 1}, "on_each_pair's_order": {"agree": 218, "disagree": 8, "too_close_to_tell": 27}}, "RPBE against rev-vdW-DF2": {"on_each_member's_sign": {"agree": 22, "disagree": 0, "too_close_to_tell": 1}, "on_each_pair's_order": {"agree": 230, "disagree": 0, "too_close_to_tell": 23}, "mean_difference": -0.00826, "mean_absolute_difference_as_percent_of_the_mean_size": 3.3, "mean_absolute_difference_in_changes_between_members_as_percent_of_their_mean_size": 8.8}, "BEEF-vdW against rev-vdW-DF2": {"on_each_member's_sign": {"agree": 22, "disagree": 0, "too_close_to_tell": 1}, "on_each_pair's_order": {"agree": 226, "disagree": 1, "too_close_to_tell": 26}, "mean_difference": -0.09, "mean_absolute_difference_as_percent_of_the_mean_size": 8.1, "mean_absolute_difference_in_changes_between_members_as_percent_of_their_mean_size": 15.0}, "r²SCAN+rVV10 against rev-vdW-DF2": {"on_each_member's_sign": {"agree": 22, "disagree": 0, "too_close_to_tell": 1}, "on_each_pair's_order": {"agree": 222, "disagree": 3, "too_close_to_tell": 28}, "mean_difference": -0.087, "mean_absolute_difference_as_percent_of_the_mean_size": 8.4, "mean_absolute_difference_in_changes_between_members_as_percent_of_their_mean_size": 18.4}}}]}